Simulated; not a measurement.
{"subject": "Diffusion of one W adatom on TiN(111), with a full layer of F in the places of the next N", "series": ["Adatoms on TiN(111), with a full layer of F in the places of the next N, in which the adatom changes"], "substrate": "The cell has Ti₄₈F₁₂N₃₆O₁₂ and one adatom, in 10.35 × 10.35 Å at 120°, and is 24.9 Å high. The slab was cut from the bulk crystal, with 7 atomic layers, of which 4 are Ti. The lowest 3 are held at the bulk's places. A held layer of O covers its back. Its lattice constants are r²SCAN+rVV10's. The full, ordered layer is an idealised ending. The clean slab was relaxed in each semilocal method, also from one random shake, which found nothing lower by over 0.02 eV.", "method": {"r²SCAN+rVV10": "Plane-wave PAW in the DFT code, with a cutoff of 570 eV (the middle of a smooth one), 3 × 3 k-points centred on Γ, Gaussian smearing of 0.15 eV extrapolated to zero, and a dipole correction. Spin is collinear, with a free moment. Each site and saddle is converged to 0.03 eV/Å on DFT's own forces, and each saddle's DFT curvature along its path is negative or nearly zero, unless a doubt says otherwise. Forces had an SCF tolerance of 1e-6 eV an atom, which is looser than the default. Each energy had the default, and the program's search for lower electronic states.", "rev-vdW-DF2": "Converged in the same way in the same cell, with a cutoff of 510 eV. Its points began at r²SCAN+rVV10's, and it had no search of its own for other sites or paths.", "RPBE": "Converged in the same way in the same cell, with a cutoff of 510 eV. Its points began at r²SCAN+rVV10's, and it had no search of its own for other sites or paths.", "search": "The learned potential PET-MAD-S v1.6.0, corrected to this case's 15 r²SCAN+rVV10 points, proposed the structures. From 6 unlike places it found 2 sites and traced 3 paths between sites. Exchange with the surface's atoms isn't covered. Every energy here is DFT's, but which sites a saddle joins, and the stability of each point in other directions, rest on that corrected potential. Two uncorrected potentials also relaxed starts on and between the surface's caps. DFT tried 1 proposal of theirs, which gave no site under the lowest until then.", "left_out": "The energies have no zero-point or thermal part, and no spin–orbit coupling. The cell is neutral, and the surface has no defects but those named."}, "known_errors": ["Against 87 measured barriers on flat faces, mostly of metals, r²SCAN+rVV10's median error is 26% (0.08 eV), more often too high than too low, which misses our mark of 20%. Between cases that share an adatom or a substrate and differ by over 0.1 eV, it has the right order in 169 of 186 pairs, with a mean error of 47% of the mean difference. The measurements have errors too, and those of different laboratories sometimes differ severalfold. Only 9 of them aren't on metals (Ge(001), Si(001), TiO2(110), graphene), and there the median error is 31% (0.09 eV), or 26% in PBEsol.", "Against 26 measured adsorption energies of metal atoms, nearly all on metals, r²SCAN+rVV10's median error is 26% (0.53 eV; always guessing the measured median gives 15%), and it binds too strongly in 21. That misses our mark of 10%.", "A harder search from other starts, begun on another potential, was made for 19 random cases of this sort (4 slower ones, on the less symmetric faces above all, had not ended, and may do worse). It changed 1 of 18 barriers by over 0.03 eV (+0.12 eV), and 3 more had a value in only one of the searches. Rearranged structures are only met by chance, and it met one over 0.1 eV below the usual search's lowest in 4 of those cases. In one its lowest site was 0.1 eV (3%) lower.", "Thicker or wider slabs of this sort weren't tried with an adatom."], "meanings": "An adsorption energy is from the clean slab and the free atom, and is negative where the atom binds. A barrier for hopping is the highest saddle on the lowest route that was found from the adatom's lowest site to a copy of it, less that site's energy. A structure counts as rearranged, and not as a site, if an atom of the slab has left its place, or if the adatom lies over 2 Å below where it would touch the slab from above (by covalent radii). The capping F isn't counted in that height, so a site may lie between the caps or under them. At a site no such F has come off the slab.", "doubts": ["Some of these results are doubtful; see the notes after them."], "energies_eV": {"adsorption energy": {"r²SCAN+rVV10": -1.96, "rev-vdW-DF2": -2.569, "RPBE": -1.451}, "adsorption energy in the rearranged structure": {"r²SCAN+rVV10": -2.796}}, "not_found": ["r²SCAN+rVV10 has no barrier for hopping in the easiest direction, as the paths that were tried lead down into a rearranged structure."], "agreement_between_methods": ["The adsorption energy spans 1.118 eV among these 3 methods, or 56% of their mean size.", "They agree on the sign of each energy that more than one of them gives."], "sites_and_saddles_in_r²SCAN+rVV10": {"lowest site": {"nearest_neighbours_A": "2 F at 2.09, 1 Ti at 2.29, 2 Ti at 2.54", "height_over_the_clean_slab's_outermost_atom_A": 0.61, "most_displaced_atom_of_the_slab": "F, by 0.94 Å, with its neighbours 1 W at 2.09, 2 Ti at 2.20 Å", "adatom's_Bader_charge_e": 0.21, "adatom's_Hirshfeld_moment_muB": 0.0, "change_in_the_work_function_eV": -0.09, "atoms_around_the_adatom_A": "W 0.00 0.00 0.00; F -0.11 2.08 0.05; F -0.11 -2.08 0.05; Ti 1.13 0.00 -2.00; Ti -1.36 -1.40 -1.63; Ti -1.36 1.40 -1.63; F -2.73 0.00 -0.50; N -0.67 0.00 -3.03; F 3.06 0.00 -0.68; Ti 1.00 -2.83 -1.69; Ti 1.00 2.83 -1.69; N 1.97 -1.55 -2.99; N 1.97 1.55 -2.99; F -2.43 -2.99 -0.66; F -2.43 2.99 -0.66; F 2.81 -2.98 -0.59; F 2.81 2.99 -0.60; N -0.65 -2.96 -2.90; N -0.65 2.96 -2.90"}, "rearranged structure": {"energy_over_the_lowest_site_eV": -0.836, "nearest_neighbours_A": "1 F at 1.93, 1 F at 1.96, 1 Ti at 2.41, 1 Ti at 2.47, 1 F at 2.88, 1 Ti at 2.88", "height_over_the_clean_slab's_outermost_atom_A": 0.78, "most_displaced_atom_of_the_slab": "F, by 1.63 Å, with its neighbours 1 W at 1.96, 1 Ti at 2.16 Å", "adatom's_Bader_charge_e": 0.3, "adatom's_Hirshfeld_moment_muB": 0.0, "cell's_moment_muB": 0.42, "change_in_the_work_function_eV": 0.02, "atoms_around_the_adatom_A": "W 0.00 0.00 0.00; F 0.86 -1.69 0.40; F -0.87 1.73 0.36; Ti 1.10 0.68 -2.04; Ti -1.44 -0.73 -1.86; F -2.70 0.64 -0.78; Ti 0.97 -2.09 -1.74; Ti -1.31 2.05 -1.73; F 2.98 0.73 -0.84; N -0.66 0.69 -3.17; F -2.46 -2.33 -0.82; N 1.93 -0.84 -3.11; F 2.91 -2.33 -0.83; N -0.64 -2.27 -3.06; F 0.19 -3.87 -0.81"}}, "clean_surface": {"work_function_eV": {"r²SCAN+rVV10": 4.28, "rev-vdW-DF2": 4.67, "RPBE": 4.54}, "top_layer's_d_band_centre_from_the_Fermi_level_eV": {"r²SCAN+rVV10": {"Ti": 0.63}}}, "free_atom": {"moment_muB": {"r²SCAN+rVV10": 6.0, "rev-vdW-DF2": 6.0, "RPBE": 6.0}, "note": "Each is that method's lowest state, while the real atom has 4 unpaired electrons (by ASE's table)."}, "notes_on_the_results": {"doubts": ["The search met a structure in which the atom has gone beneath the surface, or displaced or reacted with its atoms, and which is 0.84 eV lower in r²SCAN+rVV10. So any barriers are those of a metastable adatom, and the barrier to that structure, which wasn't calculated, may be lower."]}, "run_times": ["r²SCAN+rVV10 relaxation of a clean slab (108 atoms): 615 s on 16 vCPUs (AMD EPYC).", "search for sites and paths on the learned potential PET-MAD-S v1.6.0 (109 atoms): 205 s on 8 vCPUs (Intel Xeon).", "r²SCAN+rVV10 single points that steer the search in the DFT code, 5 runs (109 atoms): 233 to 1,422 s each on 16 vCPUs (AMD EPYC, Intel Xeon, Intel Xeon 6975P-C).", "search for sites and paths on the learned potential PET-MAD-S v1.6.0, corrected to the DFT points so far, 3 runs (109 atoms): 262 to 572 s each on 8 vCPUs (AMD EPYC, Intel Xeon).", "r²SCAN+rVV10 points that settle a minimum, and its search for lower states, in the DFT code, 2 runs (109 atoms): 885 to 3,476 s each on 16 vCPUs (AMD EPYC).", "search for sites between the caps, on the learned potential PET-MAD-S v1.6.0 (109 atoms): 68 s on 16 vCPUs (Intel Xeon).", "search for sites between the caps, on the learned potential PET-OMAD-S v1.0.0 (109 atoms): 80 s on 16 vCPUs (AMD EPYC).", "r²SCAN+rVV10 single point of a clean slab, with the search for lower states, in the DFT code (108 atoms): 613 s on 16 vCPUs (AMD EPYC).", "r²SCAN+rVV10 states of a free atom in the DFT code (1 atoms): 43 s on 8 vCPUs (AMD EPYC).", "rev-vdW-DF2 relaxation of a clean slab, 2 runs (108 atoms): 41 to 285 s each on 16 vCPUs (AMD EPYC).", "rev-vdW-DF2 single point of a clean slab, with the search for lower states, in the DFT code (108 atoms): 246 s on 16 vCPUs (AMD EPYC).", "rev-vdW-DF2 states of a free atom in the DFT code (1 atoms): 27 s on 8 vCPUs (AMD EPYC).", "rev-vdW-DF2 points that settle a minimum, and its search for lower states, in the DFT code (109 atoms): 751 s on 16 vCPUs (AMD EPYC).", "RPBE relaxation of a clean slab, 2 runs (108 atoms): 29 to 284 s each on 16 vCPUs (AMD EPYC).", "RPBE single point of a clean slab, with the search for lower states, in the DFT code (108 atoms): 239 s on 16 vCPUs (AMD EPYC).", "RPBE states of a free atom in the DFT code (1 atoms): 16 s on 8 vCPUs (AMD EPYC).", "RPBE points that settle a minimum, and its search for lower states, in the DFT code (109 atoms): 996 s on 16 vCPUs (Intel Xeon)."]}